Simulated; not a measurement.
{"formula": "CdZnGe2P4", "space_group": "I-4", "property": "point defect", "of": {"defect": "Zn vacancy"}, "method": {"name": "HSE06 supercell at one k-point, with the atoms held where r²SCAN left them after a search in PBEsol, and corrected for its size", "program": "VASP 6.6.1, with our DFT code for the band gap and the permittivities, and pydefect 0.10.1 for the correction", "known_error": "This sort of defect wasn't checked systematically, but donors' levels deeper than 0.1 eV were 0.3 eV from measured ones on average, and anion vacancies' 0.5 eV."}, "notes": ["Charges from +4 to −2 were calculated, in a supercell of 48 atoms whose images lie 10.4 Å apart. There, at one mean-value k-point, away from Γ, VASP relaxed 36 defect structures with PBEsol, and then, with r²SCAN, the best at each charge that the defect held. A relaxation stops, often at its first step in the second functional, once it is predicted to gain under 4 meV more in the first or 8 meV in the second, and that gain is counted. One that runs out of steps may have up to 50 meV left. The size correction (after Kumagai and Oba) uses a static permittivity of 12.8 to 12.9 by axis.", "At a charge of 0 or above, the vacancy's holes can bond the anions around it in many ways. So further starting structures brought those anions together, or moved one towards the empty site. The most promising new structures, if any, were also relaxed in r²SCAN, and count where it finds them clearly lower. A still lower one isn't ruled out.", "The remaining notes are on the crystal's structure and ground state.", "The gap in r²SCAN is typically 20 to 30% too narrow, by our tests."], "caution": "Some of these results are doubtful; see the notes after them.", "values": {"host_band_gap_eV": 1.84, "stable_charges": [2, 1, 0, -2], "further_charges_may_be_stable": true, "transition_levels": [{"charges": "+2/+1", "above_valence_band_eV": null, "below_conduction_band_eV": null}, {"charges": "+1/0", "above_valence_band_eV": 0.44, "below_conduction_band_eV": 1.41}, {"charges": "0/-2", "above_valence_band_eV": 0.53, "below_conduction_band_eV": 1.32}]}, "structure": {"cell": {"a": 5.594, "c": 10.817}, "sites": [["Cd", "2a", 0, 0, 0], ["Zn", "2c", 0, 0.5, 0.25], ["Ge", "2b", 0, 0, 0.5], ["Ge", "2d", 0, 0.5, 0.75], ["P", "8g", 0.2311, 0.2379, 0.6302]], "relaxed_in": "r²SCAN", "starting_structure": "a calculated one from the Open Quantum Materials Database"}, "ground_state": {"method": "r²SCAN", "program": "our DFT code", "energy_above_hull_meV_per_atom": 12, "magnetic_order": "none"}, "notes_on_the_results": {"notes": ["VASP then ran HSE06 on six of the defect's structures and on the perfect cell, with the atoms held. Those are the states that were stable in r²SCAN or might become so. The valence-band top is the perfect cell's highest level, moved by r²SCAN's step from its k-point to the true top, and the gap of 1.8 eV is HSE06's by our DFT code.", "A hybrid can put a charge's structures and spins in another order than r²SCAN does, and tends to favour bonds between anions. So any other one that r²SCAN had relaxed was to be repeated too, if by r²SCAN's differences of energy it would come within 0.2 eV of being stable in HSE06, within 0.5 eV at a charge that HSE06 hadn't yet run, or within 0.8 eV where it has more such bonds than r²SCAN's choice. That added two runs, at a charge of +4 and +2, but none of them changes the stable states.", "As the Fermi level rises through the gap, the defect's charge goes from +2 to +1, then 0, then −2. (+1/0) lies 0.44 eV above the valence-band top and 1.41 eV below the conduction-band bottom. (0/−2) lies 0.53 eV above the valence-band top and 1.32 eV below the conduction-band bottom. It takes more than one electron at once (negative U), and there the charge −1 lies 0.41 eV higher by a hydrogen-like estimate.", "At a charge of −2, its 4 nearest P (at first 2.39 Å away) move about 0.15 Å inwards. At a charge of 0, one P atom nearby moves 2.4 Å, into the empty site, and then has 3 P at 2.24 to 2.31 Å. At a charge of +1, with one unpaired electron and 55% of the atoms' spin on two Ge and one P, one P atom nearby moves 2.5 Å, into the empty site, and then has 3 P at 2.25 to 2.32 Å. At a charge of +2, one P atom nearby moves 2.4 Å, into the empty site, and then has 3 P at 2.23 to 2.31 Å.", "At a charge of 0, +1 and +2 it has in effect become P on Zn's site beside a vacancy of P. No barrier to that change was calculated, so a plain vacancy may persist, with other levels. Only the nearest neighbours are listed, so longer bonds may be left out.", "The study in r²SCAN has these doubts, which the hybrid hasn't tested. With the Fermi level at the valence-band top, Ge on Zn's site and a distant vacancy of Ge together cost 1.0 eV less, so there this vacancy may turn into such a pair.", "The charge +1 is stable by only 0.04 eV, which is within this method's error, so it may not be stable at all.", "Separate calculations, on this crystal or similar ones, suggest that, at a charge of +4, +3 or +2, the vacancy may have a lower structure than this search found. So the values that this is estimated to change most aren't given, and others may be off by some tenths of an eV. The other values and notes are for the structures that were found, which may persist behind a barrier that wasn't calculated."]}, "run_times": {"this_property": ["Our DFT code, r²SCAN single point (8 atoms, 4×4×4 k-mesh): 5 s on 4 vCPUs (Intel Xeon 6975P-C).", "Our DFT code, HSE06 single point with band energies (8 atoms, 5×5×5 k-mesh, bands at 2 k-points): 71 s on 16 vCPUs (AMD EPYC).", "Our DFT code, r²SCAN single point with band energies (8 atoms, 128 k-points, bands at 4 k-points): 6 s on 4 vCPUs (AMD EPYC).", "Our DFT code, r²SCAN DFPT Γ-point phonons, permittivity and Born charges with their ground state (8 atoms, 128 k-points, 9×9×9 k-mesh for the density and further k-points of its own for the field's response): 1.7 min on 16 vCPUs (AMD EPYC).", "pydefect, finite-size charge corrections, 41 runs: 2 to 4 s each on 4 vCPUs (AMD EPYC), summing to 2.1 min.", "Its runs, timed or not, include those on the perfect crystal, and the semilocal search for the defect's structures."]}}